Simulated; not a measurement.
{"material": "amorphous SiO₂/largely crystalline HfO₂ with an oxide layer of Zr", "family": "dipole layers between amorphous silica and largely crystalline hafnia", "design": {"dopant": "Zr", "codopant": null, "share": 50}, "added_cations_1e14_per_cm2": {"Zr": 7.26}, "method": "Learned potentials made this structure. NEP89 quenched the two films, and PET-MAD relaxed them, and then, with every mass set to 25 u, melted the middle of the stack at 5000 K, held it at 3200 K for 4.5 ps, cooled it to 1400 K in 9 ps and then to 100 K, and relaxed it. r²SCAN at 500 eV (PAW, Γ point, dipole correction) then relaxed it for up to 12 steps, towards 0.12 eV/Å. Atoms tagged 0 stayed where the potentials put them, and those tagged 2 moved as one body. The undoped stacks' and crystalline oxides' values were calculated beforehand in the DFT code, with the same PAW files. A threshold shift is the vacuum step of a blank, which is the same stack with a layer of HfO₂, less this stack's.", "check_against_measurements": "This method missed its check: for six elements, differences between mean shifts were 0.32 V off, where 0.25 was allowed and predicting no change gives 0.44. That supports a large change's direction, and not its size. The other quantities are unchecked. No measured shift was compared for Zr.", "limits": "There is no silicon channel, gate metal or fixed charge, and the layer was put at the interface by hand. The potentials have no explicit long-range electrostatics. PET-MAD's energies favour large dipoles more than r²SCAN's do, so it probably exaggerates differences between layers. The slab's free faces can set its gap. The melt's height is fixed by an assumed volume for each oxide, which the added thickness mostly repeats.", "note": "This is one small glass. Its step scatters from glass to glass by 0.6 to 1.2 V, depending on the layer, so only the mean of many is a prediction. A state's shares are as the DFT code divides it among the atoms, and another division would give other shares.", "zero_of_the_shifts": "The blank only adds HfO₂ to HfO₂, which should shift nothing, yet its vacuum step lies 0.26 ± 0.05 V from that of the stack with no layer, for an unknown cause. So the zero of these shifts is unsure by about that much, and those from the blank were mostly more negative than the measured ones. This layer's mean shift is negative from the blank and positive from the stack with no layer, so the calculation doesn't show which way it moves a threshold.", "threshold_shift_of_all_cells_V": {"mean": -0.075, "standard_error": 0.065, "cells": 125, "mean_from_the_stack_with_no_layer": 0.199}, "r2SCAN": {"vacuum_step_hafnia_less_silica_eV": -1.46, "slab_gap_eV": 3.941, "highest_filled_state_shares": {"Si": 0.03, "O": 0.96, "Hf": 0.0, "Zr": 0.01}, "lowest_empty_state_shares": {"Si": 0.0, "O": 0.39, "Hf": 0.48, "Zr": 0.13}, "threshold_shift_V": 0.839, "largest_force_left_eV_per_angstrom": 0.086, "dopants": {"Zr": {"effective_coordination_number": 4.76, "oxygen_bond_angstrom": 2.054, "share_of_its_oxygens_on_Si": 0.36, "share_of_its_oxygens_on_Hf": 0.64}}, "Si_O_Si_bridges": 39, "oxygens_on_one_Si": 18, "O_O_bonds": 0}, "structure_from_the_learned_potentials": {"cell_angstrom": [10.5, 10.5, 29.0], "elements": "Si O O Si Si O O O O Si O O O Si O Si O Si O O O O Si O Si Si Si Si O O Si O O O Si Si Si Si O O O O Si O O O Si O O O O O O O O Si O O O O O O O O O Si O Si O Si O Si O O O Hf O O Hf O Hf Hf Hf O O Hf Hf O Hf O O O Hf O Hf O O O O O Hf Hf O O Hf O Hf O O O O O O Hf Hf O O Hf O O O O O Hf O Hf O O O Hf O Hf O O O Hf Hf O O Hf O O O O Zr O O O Zr O Zr O O Zr O Zr O Zr O Zr O Zr O O O O O O", "tags": "011110101110101011011100011100110011010010000101001111111101111000100001212211212121211222211211112122212211112111122122121122222212211212112121111111111111111111111111", "positions_angstrom": [[6.169, 8.598, 8.406], [9.728, 10.331, 12.711], [9.939, 3.188, 9.669], [9.446, 9.178, 11.604], [7.158, 2.421, 16.745], [3.147, 6.063, 6.646], [6.109, 3.657, 10.802], [7.966, 6.501, 5.903], [5.689, 8.355, 10.042], [6.922, 7.868, 11.103], [10.062, 3.871, 14.55], [3.481, 0.656, 8.066], [6.528, 6.708, 14.917], [1.668, 5.991, 7.337], [4.831, 9.464, 13.537], [1.436, 3.488, 6.037], [10.168, 7.907, 12.269], [9.427, 10.025, 14.328], [7.749, 8.847, 8.597], [3.594, 3.608, 18.359], [5.443, 0.959, 10.052], [1.973, 6.97, 11.522], [9.06, 3.06, 6.383], [9.16, 4.525, 7.027], [2.323, 1.757, 8.254], [10.112, 3.22, 11.302], [6.673, 6.023, 13.472], [2.488, 6.039, 10.306], [2.502, 4.258, 5.024], [5.231, 5.897, 5.246], [8.83, 7.872, 9.276], [10.159, 4.7, 11.949], [0.892, 1.212, 8.775], [1.892, 6.64, 8.816], [4.893, 4.454, 11.53], [9.79, 5.06, 13.482], [6.396, 6.218, 6.39], [1.076, 7.364, 12.843], [6.425, 4.864, 7.328], [9.197, 1.808, 7.416], [0.442, 6.2, 13.854], [5.918, 7.503, 7.246], [6.14, 3.351, 6.75], [2.119, 2.193, 6.701], [5.834, 2.175, 7.82], [2.925, 2.655, 9.448], [3.899, 4.96, 5.674], [4.111, 5.658, 10.605], [10.445, 3.09, 5.443], [4.702, 3.563, 6.001], [5.788, 3.269, 17.023], [3.651, 3.413, 11.863], [1.764, 4.625, 10.42], [1.077, 2.489, 11.574], [5.539, 4.941, 12.978], [2.368, 3.197, 10.885], [8.222, 5.522, 13.431], [8.658, 1.027, 9.784], [7.493, 2.953, 5.868], [2.086, 8.29, 13.704], [7.982, 6.94, 10.341], [9.872, 8.873, 10.025], [9.867, 0.854, 15.15], [9.209, 6.753, 8.234], [0.376, 6.528, 6.416], [5.028, 0.92, 8.485], [7.782, 9.179, 11.542], [9.854, 1.72, 8.899], [5.696, 10.062, 7.985], [9.309, 6.097, 6.786], [1.32, 4.409, 7.397], [3.322, 6.154, 16.361], [7.211, 10.196, 22.158], [6.219, 0.98, 12.518], [1.957, 2.461, 23.924], [5.461, 3.832, 22.448], [6.519, 6.58, 17.885], [8.593, 3.208, 16.901], [3.713, 6.416, 23.551], [1.92, 8.829, 20.263], [1.96, 3.831, 22.451], [5.383, 10.157, 18.458], [8.96, 9.082, 22.451], [5.341, 6.25, 20.081], [5.463, 5.27, 23.974], [7.263, 2.364, 19.879], [0.218, 7.463, 19.907], [7.209, 7.67, 21.967], [0.213, 6.417, 23.551], [0.208, 7.669, 21.966], [8.96, 7.712, 23.924], [5.363, 8.836, 20.32], [6.143, 0.298, 14.464], [5.462, 0.021, 23.974], [10.382, 2.549, 15.946], [7.835, 9.658, 14.516], [8.743, 6.388, 19.729], [0.254, 3.577, 18.167], [1.958, 7.711, 23.926], [4.313, 1.075, 15.146], [1.96, 9.081, 22.452], [7.212, 6.417, 23.55], [3.705, 7.669, 21.968], [9.134, 8.87, 20.255], [0.211, 1.168, 23.549], [0.21, 10.195, 22.16], [0.156, 2.181, 19.784], [2.04, 6.285, 20.147], [1.981, 1.068, 19.877], [7.107, 9.072, 18.602], [0.207, 2.419, 21.964], [5.509, 1.074, 19.934], [8.791, 8.753, 16.893], [9.053, 4.924, 18.227], [7.022, 7.432, 19.832], [8.96, 0.02, 23.974], [3.704, 2.419, 21.965], [5.385, 4.829, 18.536], [0.212, 4.946, 22.161], [1.961, 0.02, 23.975], [1.888, 3.571, 20.293], [5.458, 2.462, 23.92], [7.195, 1.244, 17.938], [3.686, 7.543, 19.87], [1.963, 5.269, 23.976], [3.711, 1.168, 23.549], [8.958, 2.462, 23.92], [3.711, 4.946, 22.161], [5.458, 7.712, 23.922], [8.961, 3.833, 22.448], [9.111, 3.553, 20.295], [7.211, 1.169, 23.547], [3.71, 10.195, 22.161], [8.866, 1.067, 19.952], [3.655, 6.154, 18.065], [5.46, 9.083, 22.45], [3.721, 2.166, 19.831], [7.206, 2.421, 21.964], [5.342, 3.571, 20.272], [1.977, 10.129, 18.328], [8.962, 5.271, 23.974], [0.381, 8.682, 18.223], [7.212, 4.948, 22.158], [1.715, 6.298, 16.422], [7.013, 7.925, 16.394], [3.024, 0.093, 11.46], [2.12, 9.808, 16.371], [7.082, 1.841, 15.276], [1.901, 4.877, 18.712], [5.747, 9.576, 16.369], [3.769, 2.604, 16.296], [0.269, 6.079, 18.436], [10.252, 8.723, 14.843], [3.34, 9.165, 14.953], [0.131, 0.82, 18.111], [10.475, 7.478, 16.36], [4.001, 7.452, 15.725], [7.198, 1.942, 11.005], [8.8, 2.565, 11.989], [9.061, 9.989, 18.528], [9.006, 6.145, 16.578], [4.716, 10.145, 11.576], [1.836, 2.564, 16.133], [6.309, 7.202, 12.386], [3.786, 1.047, 17.973], [3.825, 4.7, 15.906], [3.729, 8.962, 18.415], [7.255, 4.152, 18.845]]}, "structure_after_r2SCAN": {"cell_angstrom": [10.5, 10.5, 29.0], "elements": "Si O O Si Si O O O O Si O O O Si O Si O Si O O O O Si O Si Si Si Si O O Si O O O Si Si Si Si O O O O Si O O O Si O O O O O O O O Si O O O O O O O O O Si O Si O Si O Si O O O Hf O O Hf O Hf Hf Hf O O Hf Hf O Hf O O O Hf O Hf O O O O O Hf Hf O O Hf O Hf O O O O O O Hf Hf O O Hf O O O O O Hf O Hf O O O Hf O Hf O O O Hf Hf O O Hf O O O O Zr O O O Zr O Zr O O Zr O Zr O Zr O Zr O Zr O O O O O O", "tags": "011110101110101011011100011100110011010010000101001111111101111000100001212211212121211222211211112122212211112111122122121122222212211212112121111111111111111111111111", "positions_angstrom": [[6.169, 8.598, 8.406], [9.51, 10.457, 12.659], [9.911, 3.205, 9.647], [9.308, 9.287, 11.552], [6.848, 2.697, 16.592], [3.147, 6.063, 6.646], [6.028, 3.711, 10.759], [7.966, 6.501, 5.903], [5.632, 8.342, 9.99], [6.854, 7.878, 11.056], [9.839, 3.986, 14.53], [3.481, 0.656, 8.066], [6.277, 6.834, 14.832], [1.668, 5.991, 7.337], [4.633, 9.658, 13.478], [1.436, 3.488, 6.037], [9.993, 8.007, 12.242], [9.145, 10.191, 14.265], [7.749, 8.847, 8.597], [3.252, 3.954, 18.171], [5.43, 0.978, 10.036], [1.823, 6.99, 11.51], [9.06, 3.06, 6.383], [9.16, 4.525, 7.027], [2.323, 1.757, 8.254], [10.054, 3.278, 11.283], [6.515, 6.106, 13.428], [2.402, 6.056, 10.318], [2.502, 4.258, 5.024], [5.231, 5.897, 5.246], [8.824, 7.872, 9.274], [10.056, 4.764, 11.93], [0.892, 1.212, 8.775], [1.892, 6.64, 8.816], [4.808, 4.485, 11.505], [9.627, 5.155, 13.444], [6.396, 6.218, 6.39], [0.9, 7.451, 12.789], [6.425, 4.864, 7.328], [9.197, 1.808, 7.416], [0.266, 6.31, 13.821], [5.918, 7.503, 7.246], [6.14, 3.351, 6.75], [2.119, 2.193, 6.701], [5.834, 2.175, 7.82], [2.89, 2.689, 9.438], [3.899, 4.96, 5.674], [4.019, 5.705, 10.626], [10.445, 3.09, 5.443], [4.702, 3.563, 6.001], [5.484, 3.542, 16.896], [3.585, 3.436, 11.847], [1.69, 4.638, 10.423], [1.005, 2.53, 11.581], [5.434, 4.977, 12.951], [2.304, 3.208, 10.874], [8.072, 5.652, 13.371], [8.664, 1.029, 9.799], [7.493, 2.953, 5.868], [1.848, 8.468, 13.608], [7.951, 6.957, 10.341], [9.82, 8.93, 10.008], [9.552, 1.014, 15.102], [9.209, 6.753, 8.234], [0.376, 6.528, 6.416], [5.028, 0.92, 8.485], [7.652, 9.226, 11.479], [9.854, 1.72, 8.899], [5.696, 10.062, 7.985], [9.309, 6.097, 6.786], [1.32, 4.409, 7.397], [3.055, 6.441, 16.21], [6.858, 10.56, 21.957], [6.115, 1.08, 12.436], [1.604, 2.825, 23.723], [5.108, 4.196, 22.248], [6.194, 6.908, 17.717], [8.284, 3.44, 16.848], [3.36, 6.78, 23.35], [1.58, 9.186, 20.085], [1.607, 4.195, 22.25], [5.044, 10.493, 18.295], [8.607, 9.447, 22.25], [5.01, 6.601, 19.915], [5.11, 5.635, 23.774], [6.914, 2.67, 19.693], [-0.116, 7.836, 19.716], [6.856, 8.035, 21.766], [-0.14, 6.782, 23.35], [-0.145, 8.034, 21.766], [8.607, 8.076, 23.724], [5.009, 9.196, 20.121], [5.874, 0.579, 14.387], [5.109, 0.385, 23.773], [10.1, 2.682, 15.965], [7.542, 9.846, 14.486], [8.398, 6.743, 19.563], [-0.045, 3.91, 17.991], [1.604, 8.075, 23.726], [4.038, 1.38, 14.958], [1.607, 9.446, 22.252], [6.859, 6.781, 23.35], [3.352, 8.034, 21.767], [8.814, 9.247, 20.051], [-0.142, 1.532, 23.348], [-0.143, 10.559, 21.96], [-0.178, 2.53, 19.598], [1.699, 6.645, 19.928], [1.624, 1.424, 19.644], [6.771, 9.429, 18.434], [-0.146, 2.783, 21.764], [5.176, 1.436, 19.759], [8.456, 8.85, 16.822], [8.712, 5.2, 18.102], [6.679, 7.769, 19.636], [8.607, 0.385, 23.774], [3.351, 2.783, 21.764], [5.055, 5.154, 18.366], [-0.141, 5.311, 21.961], [1.608, 0.384, 23.774], [1.546, 3.932, 20.102], [5.105, 2.826, 23.719], [6.848, 1.492, 17.748], [3.349, 7.885, 19.68], [1.61, 5.633, 23.775], [3.358, 1.532, 23.348], [8.605, 2.826, 23.72], [3.358, 5.31, 21.96], [5.105, 8.076, 23.722], [8.608, 4.197, 22.248], [8.793, 3.909, 20.094], [6.858, 1.533, 23.347], [3.357, 10.559, 21.96], [8.533, 1.412, 19.744], [3.376, 6.488, 17.904], [5.107, 9.447, 22.249], [3.37, 2.529, 19.638], [6.853, 2.786, 21.763], [4.971, 3.926, 20.09], [1.65, 10.478, 18.104], [8.609, 5.635, 23.774], [0.082, 9.041, 18.023], [6.858, 5.312, 21.958], [1.442, 6.488, 16.355], [6.648, 8.214, 16.198], [2.98, 0.201, 11.328], [1.836, 10.199, 16.165], [6.823, 2.162, 15.104], [1.568, 5.245, 18.487], [5.394, 9.879, 16.216], [3.478, 2.902, 16.123], [-0.105, 6.428, 18.269], [9.97, 8.895, 14.778], [3.059, 9.466, 14.802], [-0.241, 1.202, 17.856], [10.14, 7.621, 16.261], [3.713, 7.758, 15.603], [7.153, 2.012, 10.966], [8.726, 2.64, 11.96], [8.709, 10.307, 18.305], [8.712, 6.271, 16.38], [4.644, 10.165, 11.49], [1.554, 2.818, 16.061], [6.156, 7.258, 12.314], [3.482, 1.39, 17.799], [3.584, 5.006, 15.74], [3.372, 9.302, 18.226], [6.906, 4.488, 18.717]]}, "run_times": ["melt and quench of 2 cells with the learned potential PET-MAD, 64 runs (168 atoms): 2,068 to 5,684 s each on 4 vCPUs (AMD EPYC, Intel Xeon).", "r²SCAN relaxation, 127 runs (168 atoms): 86 to 1,013 s each on 16 vCPUs (AMD EPYC, Intel Xeon).", "HSE06 single point, 4 runs (168 atoms): 453 to 601 s each on 16 vCPUs (AMD EPYC)."]}